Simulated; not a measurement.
{"formula": "Ce3Mn2N6", "space_group": "I4/mmm", "property": "magnetic ground state among collinear orders", "method": {"name": "r²SCAN", "program": "dft", "known_error": "On metals of V to Ni other than oxides and halides in our tests, it told rightly whether a magnet has a net moment or is an antiferromagnet in 82 of 96, made strong magnets' net moments 14% too large on average, and gave moments to 13 of 22 that have no magnetic order. Its competing phases and elements may have used any of our builds. Put on one zero, their energies agreed within 0.13 meV per atom in nine of ten, but about one magnetic run in fifty ended in another state."}, "notes": ["The moments are spins alone, and a site's is that within a sphere whose radius is about 0.4 of its atom's shortest bond.", "A label such as Ce2 counts that element's sites, in the structure's order.", "r²SCAN leaves the 4f electron of trivalent Ce at the Fermi level, which can make an insulator a metal. A partly filled 4f shell has several states in r²SCAN, and a calculation can end in one that is up to 0.1 eV per atom above the lowest.", "Plain r²SCAN's moments in the antiferromagnetic metals that we tested were about right where the measured ones are large, but 1 to 2 μB too high where those are about 2 μB or less. Plain r²SCAN also gives moments, small or large, to many metals that have no magnetic order."], "caution": "Some of these results are doubtful; see the notes after them.", "structure": {"cell": {"a": 3.796, "c": 18.903}, "sites": [["Ce", "2a", 0, 0, 0], ["Ce", "4e", 0, 0, 0.1803], ["Mn", "4e", 0, 0, 0.4037], ["N", "4e", 0, 0, 0.2979], ["N", "8g", 0, 0.5, 0.0852]], "relaxed_in": "r²SCAN", "starting_structure": "a calculated one, made by putting other elements into a structure from the Materials Project or the Crystallography Open Database and relaxing it with the learned potential PET-OMat"}, "values": {"magnetic_order": "antiferromagnetic", "kind_of_order_is_decided_in_this_method": true, "net_moment_μB_per_formula_unit": 0.0, "site_moments_μB": {"Ce2": [0.09, -0.09], "Mn": [2.44, -2.44]}, "list_of_orders": [{"order": "the ground state's order (spins opposed in all of the bridged Mn–Mn pairs at 3.80 Å, all of the other Mn–Mn pairs at 3.81 Å and half of the Mn–Mn pairs at 6.28 Å)", "energy_meV_per_magnetic_atom": -120}, {"order": "spins opposed in half of the bridged Mn–Mn pairs at 3.80 Å, all of the other Mn–Mn pairs at 3.81 Å and half of the Mn–Mn pairs at 6.28 Å", "energy_meV_per_magnetic_atom": -81}, {"order": "spins opposed in all of the bridged Mn–Mn pairs at 3.80 Å, none of the other Mn–Mn pairs at 3.81 Å and half of the Mn–Mn pairs at 6.28 Å", "energy_meV_per_magnetic_atom": -73}, {"order": "parallel spins", "energy_meV_per_magnetic_atom": 0}]}, "ground_state": {"method": "r²SCAN", "program": "dft", "energy_above_hull_meV_per_atom": 0}, "notes_on_the_results": {"notes": ["By their coarse meshes of k-points, the list's energies can be several meV off.", "Spins are opposed in all of the Mn–Mn pairs at 3.64 Å and in all at 3.80 Å. The pairs that N bridges at over 140° are Mn–N–Mn at 3.80 Å (167°), all opposed.", "This is the lowest state found from 18 collinear starts. The list's distances and energies, per Mn, are from rougher runs with fewer k-points, on the structure relaxed from parallel spins. With the two compared states relaxed and with the full k-points, this state lies 177 meV per Mn below parallel spins. The list leaves out further states, from −49 up.", "The ground state's bands, in r²SCAN, touch or overlap only slightly, and that functional can close a real gap."]}}